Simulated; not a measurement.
{"formula": "Au2(SeO3)2(SeO4)", "space_group": "Cmc2_1", "property": "point defect", "of": {"defect": "interstitial Cu"}, "method": {"name": "r²SCAN+rVV10 supercell at one k-point, searched from several starting structures in PBEsol, relaxed in VASP, given its energies by single points in our DFT code, corrected for its size, and set against HSE06's band edges", "program": "VASP 6.6.1 for the supercells' structures, with our DFT code for their energies, our DFT code for the band edges and the permittivity, and pydefect 0.10.1 for the correction", "known_error": "Twenty-nine levels of Ti to Cu, nearly all in tetrahedral semiconductors, were 0.2 eV from measured ones on average, but both in gaps of over 3.5 eV were 0.8 too high; formation energies were 0.5 eV off for Schottky and Frenkel pairs, nearly all in halides, and a like calculation of neutral oxygen vacancies was 0.8 eV off. All those tests but the oxygen vacancies' had VASP's energies for the supercells, and not our DFT code's. The cells weren't relaxed again in our DFT code, which would usually change the energies only slightly. A capture's relaxation and emission peak are more sensitive to that."}, "notes": ["Charges from +3 to −1 were calculated, in a supercell of 90 atoms whose images lie 10.4 Å apart. There, at one mean-value k-point, away from Γ, VASP relaxed ten defect structures with PBEsol, and then, with r²SCAN+rVV10, the best at each charge that the defect held. A relaxation stops, often at its first step in the second functional, once it is predicted to gain under 4 meV more in the first or 8 meV in the second, and that gain is counted. One that runs out of steps may have up to 50 meV left. The size correction (after Kumagai and Oba) uses a static permittivity of 4.3 to 8.4 by axis.", "By these energies the crystal can't form from O₂ at 1000 K and 1 bar (−1.10 eV for O), so, of the growths that its competing phases allow, the one that needs the least of that gas is taken, whether or not it is the best. These energies put the crystal 4 meV per atom above its competing phases of other formulas, which is within the functional's error, so it is taken as level with them, which narrows the chemical potentials' range or fixes them. From its element at 0 K, whatever else that would form, it costs 2.05 eV less.", "The remaining notes are on the crystal's structure and ground state.", "In our tests on compounds of Rh, Ir, Pd, Pt or Au with oxygen or a halogen, the gap in r²SCAN+rVV10 was typically 30 to 50% narrower than HSE06's, which may itself be too wide."], "caution": "Some of these results are doubtful; see the notes after them.", "values": {"host_band_gap_eV": 2.67, "stable_charges": [2, 1, 0], "further_charges_may_be_stable": true, "transition_levels": [{"charges": "+2/+1", "above_valence_band_eV": 0.99, "below_conduction_band_eV": 1.68}, {"charges": "+1/0", "above_valence_band_eV": null, "below_conduction_band_eV": null}], "formation_energy_with_fermi_level_at_valence_band_top_eV": {"+2": -1.13, "+1": -0.14, "0": null}, "formation_energy_with_fermi_level_in_mid_gap_eV": 1.19, "growth_for_these_energies": {"chemical_potentials_from_elements_at_0_K_eV": {"Cu": -2.05}, "in_equilibrium_with": ["solid Au₂O₃ from the Materials Project", "solid Au₂(Se₂O₅)(SeO₃)₂ from the Materials Project", "solid CuSeO₄ from the Materials Project"]}, "unpaired_electrons": {"+2": 1, "+1": 0, "0": 1}, "capture_of_a_carrier": {"charge_before": 2, "captures": "electron", "zero_phonon_line_eV": 1.68, "relaxation_energy_eV": 0.38, "mean_phonon_energy_meV": 47, "huang_rhys_factor": null, "classical_barrier_to_nonradiative_capture_eV": null, "emission_peak_if_radiative_eV": 1.29, "emission_width_at_300_K_eV": 0.37}}, "structure": {"cell": {"a": 16.738, "b": 6.293, "c": 8.269}, "sites": [["Au", "8b", 0.1597, 0.0324, 0], ["Se", "4a", 0, 0.1351, 0.6558], ["Se", "8b", 0.1605, 0.4587, 0.3785], ["O", "4a", 0, 0.2349, 0.476], ["O", "4a", 0, 0.2897, 0.8111], ["O", "8b", 0.0793, 0.0362, 0.1783], ["O", "8b", 0.1533, 0.3461, 0.0219], ["O", "8b", 0.1698, 0.2776, 0.535], ["O", "8b", 0.2402, 0.0287, 0.8212]], "relaxed_in": "r²SCAN+rVV10", "starting_structure": "a measured one from the Crystallography Open Database"}, "ground_state": {"method": "r²SCAN+rVV10", "program": "our DFT code", "energy_above_hull_meV_per_atom": 8, "magnetic_order": "none"}, "notes_on_the_results": {"notes": ["Aligned by the mean electrostatic potential, HSE06's valence-band top lies 0.86 eV below r²SCAN+rVV10's, and its conduction-band bottom 0.47 eV above r²SCAN+rVV10's, whose gap is 1.34 eV with the supercell's settings. These values leave out spin–orbit coupling, which widens the ground state's gap by 0.08 eV. Unless it is said below, a deep level stays put while those edges move, so its depth changes by that edge's shift.", "The formation energies and levels are from single points in our DFT code with r²SCAN+rVV10, at the same k-point, on the structures that VASP relaxed: the perfect cell's and the defect's at charges of +3, +2 and +1, and also as the trapped electron distorts it. The elements' energies are our DFT code's too, as the chemical potentials are. The structures, the spins, the orbitals that decide which states count and the relaxation that follows a capture are VASP's. So are r²SCAN's own gap and band edges above.", "It isn't known whether the defect can turn negative.", "At a charge of +1, it has 3 O at 1.91 to 2.11 Å. At a charge of +2, with one unpaired electron and 67% of the atoms' spin on one Cu, it has 4 O at 1.92 to 2.23 Å, and one O atom has moved 0.9 Å towards it. At a charge of 0 the defect has the localised electron. 36% of its orbital is on one Au, with 11% on one Cu and 28% in all on four O nearby. The Au's 4 bonds to O, of 2.00 to 2.04 Å, lengthen by between 0.05 and 0.12 Å.", "At a charge of +2 the defect can capture an electron from the conduction-band bottom, which frees 1.68 eV. The atoms then move, by 4.8 amu^½ Å in mass-weighted distance, and give 0.38 eV to phonons, so the emission peaks at 1.29 eV. Of that relaxation, 0.13 eV is the correction for the cell's size, mostly for the ions' polarisation beyond it. The motion and its forces are only those within the cell. By the forces that set off that motion, the phonons' mean energy is 47 meV. That makes the band 0.32 eV wide at half its height in the cold, and 0.37 eV at 300 K. The classical barrier to capture and the Huang–Rhys factor are too sensitive to the small forces that were left on the initial structure to be given. Any error in HSE06's gap passes into these energies. Stiff modes rule the phonons' mean energy, and far softer ones the atoms' motion, so a Huang–Rhys factor made from that energy couldn't be trusted. This isn't the light of a transition within Cu's own d or f shells, which wasn't calculated. In our tests in GaN, this method's emission peaks were 0.15 to 0.9 eV too low.", "Where Cu has a partly filled d or f shell, its levels are less sure, since r²SCAN misplaces such a shell. Not every starting structure settled in the search for a distortion that traps an electron at a charge of +1, so a lower state at a charge of 0 may have been missed.", "These further numbers aren't settled. At a charge of 0 the search for a trapped electron found one that is bound by 0.32 eV, but its level reached the gap's other edge, where this method can't follow it. The distortion that traps the electron costs 0.48 eV, so that its light would peak at 1.87 eV.", "At a charge of 0 the electron is loosely trapped. In our tests such ones came out up to 1.1 eV deeper than in HSE06, so that charge's energy and levels aren't settled.", "These numbers aren't settled, and are only for information. With the Fermi level at the valence-band top, the formation energy came out at 2.21 eV at a charge of 0. A localised carrier's energy is from an orbital of the distorted cell without it, and moves with its band edge from r²SCAN to HSE06. Counted from the valence-band top, the runs put the level (+1/0) at 2.35 eV.", "With the Fermi level at the valence-band top, the formation energy is 0.96 eV at a charge of +3. By these runs that charge is never stable, and in a larger cell the defect may not keep it.", "With the Fermi level less than 0.57 eV above the valence-band top its energy is below zero, so it would form until it had pushed the Fermi level back.", "Each charge's spin was chosen at a k-point that splits degenerate levels, and in PBEsol unless another came close there, so a higher one may be the true one. Only its likeliest places were calculated, so a lower one may have been missed. Only the nearest neighbours are listed, so longer bonds may be left out. HSE06 often makes so wide a gap too narrow, by a few tenths of an eV or, in the widest, by over 2 eV, so levels may lie further from one edge or both than is given, and one just inside the true gap may be missed. The edges' error also passes into the formation energies of charged states, and of those with a shallow or localised carrier."]}, "run_times": {"this_property": ["Our DFT code, r²SCAN single point (30 atoms, 24 k-points): 29 s on 4 vCPUs (AMD EPYC).", "Our DFT code, r²SCAN single point (30 atoms, 96 k-points): 18 s on 16 vCPUs (AMD EPYC).", "Our DFT code, r²SCAN single point with band energies (30 atoms, 24 k-points, bands at 49 k-points): 26 s on 16 vCPUs (AMD EPYC).", "Our DFT code, r²SCAN single point with band energies, 2 runs (30 atoms): 30 s (24 k-points, bands at 8 k-points) and 31 s (48 k-points, bands at 4 k-points) on 4 vCPUs.", "Our DFT code, HSE06 single point (30 atoms, 48 k-points): 2.3 min on 32 vCPUs (AMD EPYC).", "Our DFT code, r²SCAN DFPT Γ-point phonons, permittivity and Born charges with their ground state (30 atoms, 48 k-points, further k-points of its own for the field's response): 12 s on one H100 GPU.", "pydefect, finite-size charge corrections, 21 runs: 2 to 3 s each on 4 vCPUs, summing to 50 s.", "Our DFT code, r²SCAN+rVV10 single point, 5 runs (1 k-point): from 56 s (91 atoms, charged cell) to 1.9 min (91 atoms, spin-polarised, charged cell) on 4 vCPUs (Intel Xeon), summing to 6.2 min.", "Our DFT code, r²SCAN+rVV10 single point with band energies, 2 runs (30 atoms, 48 k-points): 30 s (bands at 4 k-points) and 68 s (bands at 13 k-points) on 4 vCPUs (Intel Xeon).", "Its runs, timed or not, include those on the perfect crystal, and any on an element, but not those behind its hull of competing phases."]}}